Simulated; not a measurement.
{"property": "capture of carriers at a defect's level", "host": "4H-SiC", "formula": "SiC", "space_group": "P6_3mc", "defect": "an interstitial Si", "symbol": "Si_i", "level": "(+4/+3)", "method": "Every value is calculated by DFT, and not measured, in our plane-wave PAW DFT code. Each is under its method's name: the screened hybrid HSE06; DD-r²SCAN, which is r²SCAN with a share of 1/ε∞ = 0.151 of unscreened exact exchange; the middle-range hybrid HISS; or plain r²SCAN, whose gap is too narrow. The cell has 160 sites, on r²SCAN's lattice, with a shifted 2×2×2 k-mesh and smooth cutoffs centred on 390 eV (HSE06, DD-r²SCAN, HISS and r²SCAN). Each charge's start came from a search of many sites, shapes and spins in r²SCAN and HSE06. HSE06 relaxed those starts. To find two states that a downhill path joins, one charge's structure is then given the other charge and relaxed. Each method relaxed both states at those spins, and followed each along the line through the minima, with closed shells kept unpolarised. Lower electronic states were searched for at both minima's structures, and not at the other points. The points take a looser SCF tolerance than the default, which moved a test's energy by under 0.2 meV. Where the carrier leaves its orbital on the defect, the difference of the two curves is extended as a straight line. Levels have Kumagai and Oba's correction (Phys. Rev. B 89, 195205), and count from that method's own band edges. The ions beyond the cell are added, as a second vibration that a point charge displaces, to the relaxation energies, Huang–Rhys factors, light, barriers and cross-sections. Cross-sections follow Alkauskas, Yan and Van de Walle (Phys. Rev. B 90, 075202), on each method's anharmonic curves. All take HSE06's electron–phonon coupling with the bands within 26 meV of the edge, uncorrected for the cell's charge, and a point charge's Sommerfeld factor at HSE06's harmonic mean mass. That analysis is by our own code. There is no spin–orbit coupling, dispersion term, vibrational entropy or narrowing of the gap by vibrations.", "lab_check": {"result": "This kind missed most of the marks that were set before it was compared with measurements. Only its levels passed. The figures are HSE06's, mostly for Si, Ge and GaN, and no gate oxide or silicon nitride was checked.", "levels": "Passed in HSE06 and DD-r²SCAN, and missed in the other two. 55 of 57 were found, and missed by 0.13 eV on average (10% of the gap), and by up to 0.67. DD-r²SCAN's missed by 0.13, HISS's by 0.18 and r²SCAN's by 0.28. Differences within a host missed by 0.14 eV, which is 90% of their mean size, though those over 0.2 eV had the right sign in 93% of pairs. The only three in oxides (Ga₂O₃ and ZnO) were all about 0.4 eV too shallow (34 to 71% of their depth). HSE06's gaps of GaN and AlN are 8% too narrow, and the other hybrids' 5 to 16% too wide. Oxides' gaps may be further off.", "relaxation_energies": "Missed. 20 were too large by 0.17 eV on average (53% of the measured mean), as an offset and not a factor, and the other hybrids' were larger still. In GaN about 0.07 eV of that comes from how the measured ones are defined. Changes within a host were good to 28%, and those over 0.1 eV had the right sign in 96% of pairs. Ten phonon energies were 37% too low, largely as they leave out the ions beyond the cell.", "light": "Missed. All 16 energies were too low, by 0.45 eV on average (17%; DD-r²SCAN's missed by 12% and HISS's by 11%) and by up to 1.3 in ZnO, though changes over 0.2 eV within a host all had the right sign. Ten widths in GaN were within 11% on average, but their order was unreliable.", "cross_sections": "Missed badly. 30 of 44 got a value. The 16 that release under three times their relaxation energy were off by a median factor of 10, and by up to 10⁵. The other 14 were off by a median factor of about 6,000, and by up to 10¹⁰ or more, nearly all too low, as were all 7 at attractive centres.", "barriers": "Missed. The cross-sections' own had a value for only 11, which missed by 0.02 eV on average, or as much as their size. Of the 16 classical barriers on the curves, 8 were under 0.1 eV, and the rest were 0.12 to 2.3 eV. So a high barrier or a small cross-section here doesn't show that the real capture is slow."}, "known_error": "A random sample, of 69 levels of 25 defects, was repeated in HSE06 in a cell about twice as large, at one k-point. In gaps over 2 eV the levels moved by 0.3% of the gap on average, the relaxation energies by 1.5% of their mean and the barriers by 5% of theirs. In narrower gaps those were 1.3%, 7% and 27%, the last mostly in a few cases. Cross-sections typically moved under twofold, but at worst by over 10⁵ (in Ge). By the later, fuller set of those repeats, about one in nine distances between the minima, and one in seven Huang–Rhys factors, moved by 10% or more. Searching 26 crossings in all coordinates changed their barriers by about 20% of their mean, and lowered 5 by over 0.1 eV. In a small cell, VASP's HSE06 repeated 172 sums of the two relaxation energies to 0.3% of their mean in the wider gaps, and to 0.5% in the narrower. In one more it ended in another electronic state, and was 55% higher. A barrier that rests on an extended curve is rough. Searching 47 defects again, with three times the random moves, found a state that was over 0.1 eV lower at 5 of their 154 stable charges (3%), all in oxides.", "definitions": "Q is the mass-weighted distance along the straight line from the higher charge's minimum (x = 0) to the lower's (x = 1). A charge's relaxation energy is its energy at the other's structure above its own minimum. Its phonon energy is from the cell's curvature along Q about that minimum, and its Huang–Rhys factor counts the phonons in its relaxation. A barrier on the curves is the least classical energy at which the two states meet, with the carrier at its band's edge. Tunnelling or a crossing off the line can make a real activation energy far lower, and a repulsive centre's field adds to it. Marcus's is (released − λ)²/4λ, for the mean relaxation energy λ, where the two are within twofold. A capture is inverted if it releases more than the final charge's relaxation energy. Light's energies are vertical ones, between the level and that band's edge. They're given where they lie in the gap and both charges keep the carrier on the defect, and don't show that it glows. A width is at half height, for a Gaussian. It takes one vibration along the line for all those in the cell, and so is narrower than they would give wherever soft and stiff ones both take part. A cross-section is for direct capture by many phonons alone, into one final structure, and is the coefficient over √(3kT/m), with the density-of-states mass. It leaves out capture through excited or hydrogen-like states, other vibrations, Auger capture and light, so a real one can be far larger. The carrier is taken to be in its band, though many oxides trap holes by themselves. A host's atom between the sites, with an empty site beside it, has sometimes just swung aside by about 1 Å, with its bonds whole. A small v is a vacancy.", "notes_with_values_in_HSE06_unless_they_name_another_method": ["Some of these results are doubtful; see the notes after them."], "band_gap_eV": {"HSE06": 3.14, "DD-r²SCAN": 3.5, "HISS": 3.68, "r²SCAN": 2.61}, "level_above_valence_band_eV": {"HSE06": 1.8, "DD-r²SCAN": 1.94, "HISS": 2.24, "r²SCAN": 1.33}, "distance_between_the_minima_u½Å": {"HSE06": 0.62, "DD-r²SCAN": 0.72, "HISS": 0.69, "r²SCAN": 0.65}, "longest_move_of_an_atom_Å": {"HSE06": 0.04, "DD-r²SCAN": 0.07, "HISS": 0.06, "r²SCAN": 0.05}, "part_of_each_relaxation_energy_from_ions_beyond_the_cell_eV": 0.09, "states": [{"charge": 4, "net_spin_μB": 0, "structure_in_HSE06": "One Si lies between the sites, with 4 C at 1.82 Å and 6 Si at 2.39 to 2.40 Å.", "relaxation_energy_eV": {"HSE06": 0.29, "DD-r²SCAN": 0.41, "HISS": 0.38, "r²SCAN": 0.32}, "phonon_energy_meV": {"HSE06": 65, "DD-r²SCAN": 71, "HISS": 71, "r²SCAN": 67}, "Huang_Rhys_factor": {"HSE06": 3.8, "DD-r²SCAN": 5.3, "HISS": 4.9, "r²SCAN": 4.2}}, {"charge": 3, "net_spin_μB": 1, "structure_in_HSE06": "One Si lies between the sites, with 4 C at 1.83 to 1.84 Å and 6 Si at 2.34 to 2.41 Å.", "relaxation_is_a_rough_one_from_an_extended_curve_in": "HSE06 and r²SCAN", "relaxation_energy_eV": {"HSE06": 0.23, "DD-r²SCAN": 0.29, "HISS": 0.27, "r²SCAN": 0.26}, "phonon_energy_meV": {"HSE06": 57, "DD-r²SCAN": 59, "HISS": 59, "r²SCAN": 56}, "Huang_Rhys_factor": {"HSE06": 3.3, "DD-r²SCAN": 4.1, "HISS": 3.8, "r²SCAN": 3.7}}], "electron_capture": {"reaction": "Si_i(+4) + e⁻ → Si_i(+3)", "centre": "attractive", "energy_released_eV": {"HSE06": 1.34, "DD-r²SCAN": 1.57, "HISS": 1.44, "r²SCAN": 1.28}, "barrier_rests_on_an_extended_curve_in": "HSE06, DD-r²SCAN, HISS and r²SCAN", "barrier_on_the_curves_eV": {"r²SCAN": "0.8 to 2.0, by where the extension begins"}, "Marcus's_barrier_eV": {"HSE06": 1.13, "DD-r²SCAN": 1.07, "HISS": 0.96, "r²SCAN": 0.86}, "emitted_light_eV": {"DD-r²SCAN": 1.28, "HISS": 1.17}, "its_width_at_0_K_eV": {"DD-r²SCAN": 0.32, "HISS": 0.31}, "absorbed_light_that_frees_the_carrier_eV": {"HSE06": 1.63, "DD-r²SCAN": 1.98, "HISS": 1.82, "r²SCAN": 1.6}, "doubts_on_the_cross_section": "In HSE06 the capture releases over three times its relaxation energy, where one vibration gives far too little, and other routes usually take over. An attractive centre often captures much faster through its hydrogen-like states.", "direct_multiphonon_cross_section_at_300_K_cm²": {"HSE06": 1.7e-18, "DD-r²SCAN": 8.3e-20, "HISS": 4.6e-19}, "its_range_among_the_hybrids_in_decades": 1.3, "in_HSE06": {"coupling_eV_per_u½Å": 0.14, "coupling_taken_at": "Si_i(+3)", "Sommerfeld_factor_at_300_K": 38.0, "coefficient_at_300_K_cm³_per_s": 3.3e-11, "cross_section_cm²": {"150 K": 2.3e-18, "450 K": 2.4e-18}, "its_activation_energy_near_300_K_eV": 0.01}}, "hole_capture": {"reaction": "Si_i(+3) + h⁺ → Si_i(+4)", "centre": "repulsive", "energy_released_eV": {"HSE06": 1.8, "DD-r²SCAN": 1.94, "HISS": 2.24, "r²SCAN": 1.33}, "Marcus's_barrier_eV": {"HSE06": 2.29, "DD-r²SCAN": 1.82, "HISS": "over 2.5", "r²SCAN": 0.94}, "emitted_light_eV": {"HSE06": 1.51, "DD-r²SCAN": 1.53, "HISS": 1.86, "r²SCAN": 1.01}, "its_width_at_0_K_eV": {"HSE06": 0.38, "DD-r²SCAN": 0.47, "HISS": 0.46, "r²SCAN": 0.41}, "absorbed_light_that_frees_the_carrier_eV": {"DD-r²SCAN": 2.22, "HISS": 2.51}, "doubts_on_the_cross_section": "In HSE06 the capture releases over three times its relaxation energy, where one vibration gives far too little, and other routes usually take over. The coupling along the line is very weak, as it is where symmetry forbids it, so other vibrations, or a band just past the edge, may carry the capture. A point charge overstates the repulsion of so heavy or weakly screened a carrier.", "direct_multiphonon_cross_section_at_300_K_cm²": {"HSE06": "under 1e-24", "DD-r²SCAN": "under 1e-24", "HISS": "under 1e-24", "r²SCAN": "under 1e-24"}, "in_HSE06": {"coupling_eV_per_u½Å": 0.0001, "coupling_taken_at": "Si_i(+3)", "Sommerfeld_factor_at_300_K": 2.9e-07}}, "agreement_between_methods": {"the_level_lies": {"in the gap's upper half": "HSE06, DD-r²SCAN, HISS and r²SCAN"}, "the_lower_barrier_on_the_curves_is": {"the hole's": "HSE06, DD-r²SCAN and HISS"}, "the_electron's_capture_is": {"inverted": "HSE06, DD-r²SCAN, HISS and r²SCAN"}, "the_hole's_capture_is": {"inverted": "HSE06, DD-r²SCAN, HISS and r²SCAN"}, "range_of_λ_among_the_hybrids_as_percent_of_its_mean": 28}, "atoms_in_HSE06": {"orbital_that_takes_the_carrier": "By Löwdin's projections at x = 0.5 and one k-point, which can make like atoms differ, it has 10% on Si1 (mostly p) and 6% on C4 (mostly s), and 13% on the half of the atoms that is furthest from the defect.", "bonds_and_near_distances_that_change_most_Å_from_+4_to_+3": ["Si5–C2 2.021 → 1.969", "Si6–C3 2.020 → 1.969", "Si7–C1 2.019 → 1.969", "Si4–Si1 2.391 → 2.345", "Si2–Si1 2.391 → 2.345", "Si3–Si1 2.391 → 2.345"], "columns": "atom | place at x = 0, in Å from the defect's middle | move to x = 1, in Å | moments at x = 0 and 1, in μB | Bader charges likewise", "nearest_atoms": ["Si1 | 0.00 0.00 0.00 | 0.00 0.00 0.04 | 0.00 0.10 | 3.03 2.93", "C1 | 1.49 0.86 0.61 | 0.03 0.02 -0.01 | 0.00 0.03 | -2.96 -3.04", "C2 | -1.49 0.86 0.61 | -0.03 0.02 -0.01 | 0.00 0.03 | -2.96 -3.04", "C3 | 0.00 -1.72 0.61 | 0.00 -0.03 -0.01 | 0.00 0.03 | -2.96 -3.04", "C4 | 0.00 0.00 -1.82 | 0.00 0.00 0.03 | 0.00 0.01 | -2.98 -2.95", "Si2 | 1.69 -0.97 1.39 | -0.02 0.01 -0.01 | 0.00 0.05 | 2.83 2.81", "Si3 | 0.00 1.95 1.39 | 0.00 -0.02 -0.01 | 0.00 0.05 | 2.83 2.81", "Si4 | -1.69 -0.97 1.39 | 0.02 0.01 -0.01 | 0.00 0.05 | 2.83 2.81", "Si5 | -1.68 0.97 -1.40 | -0.01 0.01 0.04 | 0.00 0.04 | 2.84 2.83", "Si6 | 0.00 -1.94 -1.40 | 0.00 -0.02 0.04 | 0.00 0.04 | 2.84 2.83", "Si7 | 1.69 0.97 -1.40 | 0.01 0.01 0.03 | 0.00 0.04 | 2.84 2.83"]}, "curves_in_HSE06": {"columns": "x | Q in u½Å | the cell's energy in eV above its own minimum, of Si_i(+4) | of Si_i(+3). Brackets mark a point that the curve leaves out, as one charge's electrons are changing their state there or before it, and a dash one that wasn't obtained.", "points": ["-3.82 | -2.37 | 2.589 | –", "-2.76 | -1.72 | 1.391 | –", "-1.78 | -1.11 | 0.592 | –", "-0.85 | -0.53 | 0.136 | (0.308)", "0.00 | 0.00 | 0.000 | (0.123)", "0.25 | 0.16 | 0.012 | 0.080", "0.50 | 0.31 | 0.049 | 0.036", "0.75 | 0.47 | 0.110 | 0.009", "1.00 | 0.62 | 0.197 | 0.000", "2.93 | 1.83 | 1.771 | 0.623", "3.84 | 2.39 | 3.096 | 1.422", "4.75 | 2.96 | 4.829 | 2.622"]}, "host_crystal": {"primitive_cell_Å": ["3.0779 0.0000 0.0000", "-1.5390 2.6655 0.0000", "0.0000 0.0000 10.0772"], "supercell_matrix": [[0, 4, 0], [2, -1, -1], [-5, -2, 0]], "nearest_image_Å": 12.3, "means_over_directions_in_r²SCAN": {"optical_permittivity": 6.64, "static_permittivity": 10.0, "mean_longitudinal_optical_phonon_meV": 121}, "masses_of_one_band_and_valley_in_HSE06": {"electron": {"density_of_states": 0.35, "harmonic_mean": 0.34}, "hole": {"density_of_states": 1.6, "harmonic_mean": 0.68}}}, "notes_on_the_results": {"notes_with_values_in_HSE06_unless_they_name_another_method": ["This Si_i(+3) lies 0.31 eV above the lowest that was found at that charge, and so is metastable. The level between the two charges' lowest states is at 1.49 eV from the valence band's edge.", "Si_i(+3) is never the lowest charge (a negative U), by at least 0.31 eV: +4 and +2 are equal at 1.18 eV from the valence band's edge.", "In HSE06, DD-r²SCAN, HISS and r²SCAN the charge correction of Si_i(+4) is large or fits poorly, so the level is less sure.", "In r²SCAN the range of the electron's barrier includes an extension from a point at which two orbitals seem to mix, which tends to be too high.", "In r²SCAN the curves leave out one or more points at or between the minima, from where the energy or slope breaks from their trend, so barriers beyond that are less sure."]}, "run_times": ["HSE06 relaxation and search for lower electronic states in our DFT code, 4 runs (161 atoms): 16 to 34 s each on one H200.", "HSE06 in our DFT code: both charges' relaxations, the points of both curves, and the searches for lower electronic states (161 atoms): 139 s on one H200.", "HSE06 relaxation of the perfect supercell, and band edges in the primitive cell, in our DFT code (160 atoms): 12 s on one H200.", "HSE06 electron–phonon couplings with the band edges in our DFT code (161 atoms): 89 s on one H200.", "DD-r²SCAN in our DFT code: both charges' relaxations, the points of both curves, and the searches for lower electronic states (161 atoms): 183 s on one H200.", "DD-r²SCAN relaxation of the perfect supercell, and band edges in the primitive cell, in our DFT code (160 atoms): 15 s on one H100.", "HISS in our DFT code: both charges' relaxations, the points of both curves, and the searches for lower electronic states (161 atoms): 185 s on one H200.", "HISS relaxation of the perfect supercell, and band edges in the primitive cell, in our DFT code (160 atoms): 33 s on one H200.", "r²SCAN in our DFT code: both charges' relaxations, the points of both curves, and the searches for lower electronic states (161 atoms): 666 s on 32 vCPUs (AMD EPYC).", "r²SCAN relaxation of the perfect supercell, and band edges in the primitive cell, in our DFT code (160 atoms): 17 s on 32 vCPUs (AMD EPYC)."]}